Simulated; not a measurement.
{"formula": "KLiReBr6", "space_group": "P-31c", "property": "magnetic ground state among collinear orders", "method": {"name": "r²SCAN+rVV10", "program": "dft", "known_error": "On insulators without a U in our tests, it told rightly whether a magnet has a net moment or is an antiferromagnet in 124 of 135, missed measured ordered moments by 0.4 μB on average, and gave an order to 9 of 22 that really have none. Its competing phases and elements may have used any of our builds. Put on one zero, their energies agreed within 0.13 meV per atom in nine of ten, but about one magnetic run in fifty ended in another state."}, "notes": ["The moments are spins alone, and a site's is that within a sphere whose radius is about 0.4 of its atom's shortest bond. That holds only a third to three quarters of a 4d or 5d ion's spin.", "The values with spin–orbit coupling rest on a further run, with no atom moved and the spins started along c. All the others leave it out.", "Without a U, the gap in r²SCAN+rVV10 of a compound with moments on an open d shell can be several times too narrow.", "With spin–orbit coupling a gap in r²SCAN+rVV10 is usually too narrow, so it needn't be nearer the real one than the gap without.", "The magnetic orders were compared without spin–orbit coupling, which is strong on Re, and can change which is lowest.", "The nearest spins form triangles, whose three spins can't all be opposed. So a non-collinear order, which this search leaves out, may be lower."], "caution": "Some of these results are doubtful; see the notes after them.", "values": {"magnetic_order": "antiferromagnetic", "kind_of_order_is_decided_in_this_method": true, "net_moment_μB_per_formula_unit": 0.0, "site_moments_μB": {"Re": [1.97, -1.97], "Br": [0.04, -0.04]}, "with_spin_orbit": {"sizes_of_spin_moments_μB": {"Re": 1.92}}, "without_it_on_the_same_k_points": {"sizes_of_spin_moments_μB": {"Re": 1.97}}, "list_of_orders": [{"order": "the ground state's order (spins opposed in 2/3 of the Re–Re pairs at 6.77 Å and 2/3 at 8.00 Å)", "energy_meV_per_magnetic_atom": -5.2}, {"order": "spins opposed in 2/3 of the Re–Re pairs at 6.77 Å and half at 8.00 Å", "energy_meV_per_magnetic_atom": -5.0}, {"order": "spins opposed in 2/3 of the Re–Re pairs at 6.77 Å and 1/3 at 8.00 Å", "energy_meV_per_magnetic_atom": -5.0}, {"order": "spins opposed in none of the Re–Re pairs at 6.77 Å and all at 8.00 Å", "energy_meV_per_magnetic_atom": -1.7}, {"order": "parallel spins", "energy_meV_per_magnetic_atom": 0}]}, "structure": {"cell": {"a": 6.773, "c": 13.948}, "sites": [["K", "2b", 0, 0, 0], ["Li", "2c", "1/3", "2/3", 0.25], ["Re", "2d", "2/3", "1/3", 0.25], ["Br", "12i", 0.0195, 0.376, 0.6451]], "relaxed_in": "r²SCAN+rVV10", "starting_structure": "a calculated one from the Alexandria database"}, "ground_state": {"method": "r²SCAN+rVV10", "program": "dft", "energy_above_hull_meV_per_atom": 49}, "notes_on_the_results": {"notes": ["By their coarse meshes of k-points, the list's energies can be several meV off.", "Spins are opposed in 2/3 of the Re–Re pairs at 6.77 Å and in 2/3 at 8.00 Å. The spins form alternating (110) layers, 3.4 Å apart. With its spins parallel, the net moment is 3.00 μB per formula unit, which counts the spin outside the spheres too.", "This is the lowest state found from seven collinear starts. The list's distances and energies, per Re, are from rougher runs with fewer k-points, on the structure relaxed from parallel spins. With the full k-points, and relaxed only where that promised a gain, this state lies 5.2 meV per Re below parallel spins. Relaxing this order promised next to no gain, so its structure is the one to which the parallel start relaxed. The list leaves out further states, from −0.9 up.", "The ground state's band edges weren't searched for again with spin–orbit coupling, so its gap with that may be too wide."]}}